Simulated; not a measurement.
{"formula": "Sr3P4", "space_group": "Fdd2", "property": "surface energy and band edges", "of": {"face": "(1 0 1)", "terminations": ["Sr (out of 3 Sr), with P at 0.52 Å beneath it as cut", "P, with 2 Sr (out of 3 Sr) at 0.45 Å and 2 P at 0.88 Å beneath it as cut"]}, "method": {"name": "r²SCAN+rVV10 on a slab", "program": "dft"}, "notes": ["The cut isn't flat, but goes round some atoms.", "The cut breaks 18.0 Sr–P (3.06 to 3.26 Å) bonds per nm², for the two new faces together.", "The slab's two sides differ, so its energy and stress are their means, and any pair of numbers is in the order of the terminations.", "The slab is bare and stoichiometric. A learned potential (PET-OMat) chose its cut."], "caution": "Some of these results are doubtful; see the notes after them.", "values": {"mean_surface_energy_J_per_m2": null, "ionisation_energy_eV": null, "electron_affinity_eV": null}, "structure": {"cell": {"a": 14.26, "b": 17.33, "c": 5.833}, "sites": [["Sr", "8a", 0, 0, 0], ["Sr", "16b", 0.0022, 0.1684, 0.5048], ["P", "16b", 0.0808, 0.4988, 1.002], ["P", "16b", 0.0915, 0.1726, 0.9948]], "relaxed_in": "r²SCAN+rVV10", "starting_structure": "a measured one from the Crystallography Open Database", "slab": {"atoms": 84, "thickness_A": 16.2, "surface_cell": {"a": 7.7, "b": 17.33, "gamma": 90.0}}}, "ground_state": {"method": "r²SCAN+rVV10", "program": "dft", "energy_above_hull_meV_per_atom": 0, "magnetic_order": "none"}, "notes_on_the_results": {"notes": ["As cut, the slab has an electric field inside, from a polar cut or from charge that passes between its sides, and it wasn't relaxed. Another termination of this face needn't have one. Such a field tilts a slab's levels, and makes its energy depend on its thickness. So its figures are unreliable, and none is given as a value.", "The remaining notes are on the crystal's structure and ground state.", "At its size, the gap in r²SCAN+rVV10 is typically 20 to 40% too narrow, by our tests, and can be under half the real one."], "on_the_method": {"known_error": "None applies, since it gives no value."}}, "run_times": {"this_property": ["The learned potential PET-OMat, first guess at the structure, which DFT may not use (14 atoms): 16 s on 4 vCPUs (AMD EPYC).", "The learned potential PET-OMat, screening and relaxations of candidate slabs, 4 runs (at most 128 atoms): from 32 s (1 face) to 6.2 min (16 faces) on 16 vCPUs (AMD EPYC), summing to 10 min.", "r²SCAN+rVV10 relaxation in a fixed cell, 8 runs (cell with vacuum): from 19 s (28 atoms, 6 k-points, 6 steps) to 9.2 min (84 atoms, 14 k-points, 12 steps) on 16 vCPUs (AMD EPYC), summing to 18 min.", "r²SCAN+rVV10 single point, 16 runs: from 9 s (14 atoms, 54 k-points) to 5.3 min (84 atoms, 32 k-points, cell with vacuum) on 16 vCPUs (AMD EPYC), summing to 24 min.", "r²SCAN+rVV10 single point, 4 runs: from 21 s (14 atoms, 36 k-points) to 35 s (28 atoms, 6 k-points, cell with vacuum) on 4 vCPUs (AMD EPYC), summing to 1.9 min.", "r²SCAN+rVV10 single point with band energies, 3 runs (cell with vacuum): from 95 s (42 atoms, 12 k-points, bands at 29 k-points) to 5.5 min (84 atoms, 30 k-points, bands at 13 k-points) on 16 vCPUs (AMD EPYC), summing to 9.0 min.", "r²SCAN+rVV10 single point with band energies, 2 runs (14 atoms, bands at 1 k-point): 16 s (24 k-points) and 24 s (75 k-points) on 4 vCPUs (AMD EPYC).", "HSE06 single point with band energies (14 atoms, 75 k-points, bands at 4 k-points): 57 s on 16 vCPUs (AMD EPYC).", "HSE06 single point, 2 runs (28 atoms, 6 k-points, cell with vacuum): 4.2 to 5.9 min each on 16 vCPUs (AMD EPYC).", "HSE06 single point (56 atoms, 4 k-points, cell with vacuum): 30 min on 32 vCPUs (AMD EPYC).", "Together these used 35 vCPU-hours.", "These runs were for 6 cuts of its faces together."]}}